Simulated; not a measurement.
{"formula": "Tl3VO4", "space_group": "Imm2", "property": "spin–orbit splittings at the band edges", "method": {"name": "r²SCAN with spin–orbit coupling", "program": "dft", "known_error": "In our tests on 11 semiconductors with no atom heavier than tellurium, r²SCAN's split-off energies were typically 5% under the measured ones (in Carrier and Wei, arXiv:cond-mat/0403409), while its gaps are usually too narrow, and its spin splittings have had only one test against measurement (Sakano et al., arXiv:1205.3005)."}, "notes": ["The bands, and so the gap, were made self-consistent with spin–orbit coupling, with no atom moved.", "Coordinates of k are in the reciprocal axes of the conventional cell.", "The remaining notes are on the crystal's structure and ground state.", "A real form can lie above another if it is made at high pressure or temperature. DFT can also misrank two forms, as r²SCAN puts rutile above anatase, and hcp Co above bcc.", "In our tests on thirteen oxides of pentavalent V, the gap in r²SCAN was from 13% narrower than the measured one to 30% wider, and more often wider.", "With spin–orbit coupling a gap in r²SCAN is usually too narrow, so it needn't be nearer the real one than the gap without."], "structure": {"cell": {"a": 5.881, "b": 8.235, "c": 6.497}, "sites": [["Tl", "2a", 0, 0, 0], ["Tl", "4d", 0, 0.2351, 0.4724], ["V", "2b", 0, 0.5, 0.9577], ["O", "4c", 0.2545, 0, 0.311], ["O", "4d", 0, 0.3289, 0.1058]], "relaxed_in": "r²SCAN", "starting_structure": "a calculated one from the Materials Project"}, "values": {"r²SCAN_gap_without_the_coupling_eV": 2.81, "r²SCAN_gap_with_the_coupling_eV": 2.67, "valence_top_at": "near k = (0.49, 0.49, 0)", "conduction_bottom_at": "zone-boundary point k = (0.5, 0.5, 0.5)", "valence_spin_splitting_meV": 2, "valence_spin_splitting_coefficient_α_eV_Å": 0.06, "conduction_spin_splitting_meV": 46}, "ground_state": {"method": "r²SCAN", "program": "dft", "energy_above_hull_meV_per_atom": 7, "magnetic_order": "none"}, "notes_on_the_results": {"notes": ["Without the coupling, neither edge is a threefold level that lies clear of the other bands, so no split-off energy is given.", "Spins at the valence edge: the band's two branches lie 1.7 meV apart. The edge lies 0.014 Å⁻¹ from the zone-boundary point k = (0.5, 0.5, 0), where time reversal makes them meet, and under 1 meV higher than the band there. Near that point they part by 2αk, with a linear coefficient α of 0.06 eV Å roughly along [3 2 0], under 0.05 roughly along [1 −1 0], and next to nothing at right angles to both. The spins mix Rashba's pattern with Dresselhaus's. Their component along any one axis makes up at most 86% of their squared length, with each direction of k weighted by its splitting squared. The points that are equivalent to it, or nearly, have other axes, and over them all the share is 53%. Rashba's pattern makes up 16% of the spins' squared length, with the same weights.", "Spins at the conduction edge: the band's two branches lie 46 meV apart, with their spins along [0 0 1]. The edge is a valley away from the k-points at which time reversal makes them meet, so it has no linear coefficient. Of such points the band comes nearest to the edge at the zone-boundary point k = (0.5, 0.5, 0), 98 meV higher, near which its branches part by 2αk, with α of 0.49 eV Å roughly along [1 −3 0] and next to nothing across it.", "The remaining notes are on the crystal's structure and ground state.", "The crystal lies 7 meV per atom above another structure of this formula, one from our own calculations in space group P6_3."]}, "run_times": {"this_property": ["r²SCAN+SOC single point with band energies (8 atoms, 4×4×4 k-mesh, with a search for the band edges over many further k-points): 14 s on 16 vCPUs (AMD EPYC)."]}}